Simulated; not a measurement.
{"formula": "HfNbMn2", "space_group": "P4/mmm", "property": "electric field gradients and quadrupole couplings", "method": {"name": "r²SCAN", "program": "dft", "known_error": "In our tests on 74 crystals, none a known magnet or with a U, 83 quadrupole couplings lay typically 10% from the measured ones, but small ones can be far off, and in four salts with nearly degenerate d orbitals Fe's Mössbauer splittings were mostly 1.6 to 3 times too large."}, "notes": ["The gradients are for atoms at rest. Vzz is the tensor's principal value of largest size. A coupling is the size of eQVzz/h, for the isotope's tabulated quadrupole moment Q (Stone, IAEA, INDC(NDS)-0833, 2021).", "Spin–orbit coupling is left out, which can move the gradients at and beside Hf. In our tests it moved some heavy elements' by next to nothing, and Bi's in Bi₂Se₃ by over half.", "The gradients are those of the magnetic state, whose order, uneven filling of the orbitals or slight distortion can give a site a gradient or an asymmetry that the structure's symmetry forbids. Where it makes a site's atoms differ, the largest is given. An NQR line leaves out the hyperfine field of that order, which would split it.", "The remaining notes are on the crystal's structure and ground state.", "r²SCAN can give a metal moments that are too large, or that the real one lacks, and can choose the wrong order.", "r²SCAN's large moments on Mn made several metals' volumes over 5% too large in our tests."], "caution": "Some of these results are doubtful; see the notes after them.", "values": {"sites": {"Hf": {"Vzz_1e21_V_per_m2": 1.85, "asymmetry": 0.0, "isotope": "177Hf", "quadrupole_coupling_size_MHz": 151, "highest_NQR_line_MHz": 32.3}, "Nb": {"Vzz_1e21_V_per_m2": -1.81, "asymmetry": 0.0, "Vzz_axis": "along c", "isotope": "93Nb", "quadrupole_coupling_size_MHz": 14.0, "highest_NQR_line_MHz": 2.34}, "Mn": {"Vzz_1e21_V_per_m2": 1.88, "asymmetry": 0.39, "isotope": "55Mn", "quadrupole_coupling_size_MHz": 15.0, "highest_NQR_line_MHz": 4.38}}}, "structure": {"cell": {"a": 4.161, "c": 3.932}, "sites": [["Hf", "1a", 0, 0, 0], ["Nb", "1c", 0.5, 0.5, 0], ["Mn", "2e", 0, 0.5, 0.5]], "relaxed_in": "r²SCAN", "starting_structure": "a calculated one from the Alexandria database"}, "ground_state": {"method": "r²SCAN", "program": "dft", "energy_above_hull_meV_per_atom": 129, "magnetic_order": "antiferromagnetic"}, "notes_on_the_results": {"notes": ["By Löwdin's projections, Nb's d orbitals hold 4.63 electrons, and dxy + dx²−y² − (dxz + dyz)/2 − dz² is +0.08, with z along the axis of Vzz. These counts move charge from anions to cations, so they compare only between sites with like neighbours, and to about 0.03 electron. A positive imbalance makes Vzz more positive, but uneven p orbitals, which aren't counted, often outweigh it.", "At Hf and Mn, a coarser mesh of k-points may change the gradient by up to a quarter, or by 0.04 × 10²¹ V/m² where it is small.", "The remaining notes are on the crystal's structure and ground state.", "The crystal's relaxation moved far from the starting structure."]}, "run_times": {"this_property": ["r²SCAN single point with electric field gradients, 2 runs (8 atoms, spin-polarised): 10 s (1,352 k-points) and 47 s (2,744 k-points) on 16 vCPUs.", "r²SCAN single point (8 atoms, 648 k-points, spin-polarised): 64 s on 4 vCPUs (Intel Xeon).", "Together these used 19 vCPU-minutes."]}}